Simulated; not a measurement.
{"formula": "VMoAs4", "space_group": "Cm", "property": "Bader charges", "method": {"name": "r²SCAN, with Bader's analysis of the density", "program": "our DFT code", "known_error": "In our tests on over 100 crystals, our DFT code's and VASP's mean charges of an element differed by 0.01 e in the median, and by about 0.3 e at most, in perchlorates, where our DFT code's match a calculation with all the electrons."}, "notes": ["Sites are numbered by element in the order of the structure's list, and are given only where an element's atoms differ by 0.05 e or more.", "A Bader charge is not an oxidation state: in a salt it's usually smaller, and in an alloy it also counts how the atoms share the space.", "Our own script averages the atoms' charges, and gives any maximum of the density on a bond between two like atoms of a non-metal or metalloid to those atoms.", "Electrons between the atoms, as in an electride, count as an atom's unless the density has a maximum there.", "The remaining notes are on the crystal's structure and ground state.", "r²SCAN can give a metal moments that are too large, or that the real one lacks, and can choose the wrong order."], "values": {"mean_charges_e": {"V": 1.14, "Mo": 0.76, "As": -0.48}, "charges_of_unlike_sites_e": {"As1": -0.33, "As2": -0.39, "As3": -0.57, "As4": -0.62}, "mean_basin_volumes_Å3": {"V": 9.9, "Mo": 14.1, "As": 18.8}}, "structure": {"cell": {"a": 9.09, "b": 3.31, "c": 7.597, "beta": 119.64}, "sites": [["V", "2a", 0, 0, 0], ["Mo", "2a", 0.3126, 0, 0.3984], ["As", "2a", 0.013, 0, 0.6724], ["As", "2a", 0.3045, 0, 0.7371], ["As", "2a", 0.5581, 0, 0.2992], ["As", "2a", 0.7515, 0, 0.0933]], "relaxed_in": "r²SCAN", "starting_structure": "a calculated one from the Open Quantum Materials Database"}, "ground_state": {"method": "r²SCAN", "program": "our DFT code", "energy_above_hull_meV_per_atom": 0, "magnetic_order": "ferromagnetic"}, "run_times": {"this_property": ["Our DFT code, r²SCAN single point with Bader charges (6 atoms, 1,152 k-points, spin-polarised): 86 s on 16 vCPUs (AMD EPYC)."]}}